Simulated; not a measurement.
{"formula": "Zn4Al3", "space_group": "P-1", "property": "electric field gradients and quadrupole couplings", "method": {"name": "r²SCAN", "program": "dft", "known_error": "In our tests on 74 crystals, 83 quadrupole couplings of various elements lay typically 10% from the measured ones, and within 25% four times in five, though small ones can be far off."}, "notes": ["The gradients are for atoms at rest. Vzz is the tensor's principal value of largest size. A coupling is the size of eQVzz/h, for the isotope's tabulated quadrupole moment Q (Stone, IAEA, INDC(NDS)-0833, 2021). A site's number counts its element's sites in the structure's order.", "The remaining notes are on the crystal's structure and ground state.", "The crystal's structure is within 0.1 Å of space group C2/m."], "caution": "Some of these results are doubtful; see the notes after them.", "structure": {"cell": {"a": 3.932, "b": 4.758, "c": 6.269, "alpha": 96.76, "beta": 90.57, "gamma": 113.64}, "sites": [["Zn", "2i", 0.1413, 0.2839, 0.429], ["Zn", "2i", 0.2869, 0.5739, 0.8543], ["Al", "1a", 0, 0, 0], ["Al", "2i", 0.4263, 0.8513, 0.2863]], "relaxed_in": "r²SCAN", "starting_structure": "a calculated one from the Alexandria database"}, "values": {"sites": {"Zn1": {"Vzz_1e21_V_per_m2": -0.55, "asymmetry": 0.33, "isotope": "67Zn", "quadrupole_coupling_size_MHz": 1.63, "highest_NQR_line_MHz": 0.478}, "Zn2": {"Vzz_1e21_V_per_m2": -1.2, "asymmetry": 0.6, "isotope": "67Zn", "quadrupole_coupling_size_MHz": 3.53, "highest_NQR_line_MHz": 0.997}, "Al1": {"Vzz_1e21_V_per_m2": 0.65, "asymmetry": 0.46, "Vzz_axis": "at 50° to its shortest bond (to Zn)", "isotope": "27Al", "quadrupole_coupling_size_MHz": 2.29, "highest_NQR_line_MHz": 0.662}, "Al2": {"Vzz_1e21_V_per_m2": -0.29, "asymmetry": 0.62, "Vzz_axis": "at 44° to its shortest bond (to Zn)", "isotope": "27Al", "quadrupole_coupling_size_MHz": 1.04, "highest_NQR_line_MHz": 0.293}}}, "ground_state": {"method": "r²SCAN", "program": "dft", "energy_above_hull_meV_per_atom": 42, "magnetic_order": "none"}, "notes_on_the_results": {"notes": ["At Al2, a coarser mesh of k-points changes the gradient by 6%.", "By Löwdin's projections, Al1's p orbital along the axis of Vzz holds 1.01 electrons, and the two across it 0.86 each on average; Al2's p orbital along the axis of Vzz holds 0.95 electrons, and the two across it 0.97 each on average. These counts move charge from anions to cations, so they compare only between sites with like neighbours, and to about 0.03 electron. In our tests an imbalance of under 0.2 electron followed the gradient poorly.", "At Zn1 and Zn2, a coarser mesh of k-points may change the gradient by up to a quarter, or by 0.04 × 10²¹ V/m² where it is small."]}, "run_times": {"this_property": ["r²SCAN single point with electric field gradients, 2 runs (7 atoms): 15 s (1,820 k-points) and 22 s (3,927 k-points) on 16 vCPUs (AMD EPYC).", "r²SCAN single point (7 atoms, 880 k-points): 9 s on 16 vCPUs (AMD EPYC).", "Together these used 12 vCPU-minutes."]}}